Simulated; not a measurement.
{"formula": "NaYO2", "space_group": "C2/c", "property": "electric field gradients and quadrupole couplings", "method": {"name": "r²SCAN", "program": "dft", "known_error": "In our tests on 74 crystals, 83 quadrupole couplings of various elements lay typically 10% from the measured ones, and within 25% four times in five, though small ones can be far off."}, "notes": ["The gradients are for atoms at rest. Vzz is the tensor's principal value of largest size. A coupling is the size of eQVzz/h, for the isotope's tabulated quadrupole moment Q (Stone, IAEA, INDC(NDS)-0833, 2021). A site's number counts its element's sites in the structure's order.", "The remaining notes are on the crystal's structure and ground state.", "The gap in r²SCAN is typically 20 to 30% too narrow, by our tests."], "caution": "Some of these results are doubtful; see the notes after them.", "values": {"sites": {"Na1": {"Vzz_1e21_V_per_m2": 1.48, "asymmetry": 0.23, "Vzz_axis": "at 85° to its shortest bond (to O)", "isotope": "23Na", "quadrupole_coupling_size_MHz": 3.73, "highest_NQR_line_MHz": 1.88}, "Na2": {"Vzz_1e21_V_per_m2": 1.48, "asymmetry": 0.22, "Vzz_axis": "at 86° to its shortest bond (to O)", "isotope": "23Na", "quadrupole_coupling_size_MHz": 3.72, "highest_NQR_line_MHz": 1.88}, "Y1": {"Vzz_1e21_V_per_m2": 1.51, "asymmetry": 0.22}, "Y2": {"Vzz_1e21_V_per_m2": 6.33, "asymmetry": 0.75}, "O1": {"Vzz_1e21_V_per_m2": -0.69, "asymmetry": 0.89, "isotope": "17O", "quadrupole_coupling_size_MHz": 0.427, "highest_NQR_line_MHz": 0.115}, "O2": {"Vzz_1e21_V_per_m2": -1.02, "asymmetry": 0.72, "isotope": "17O", "quadrupole_coupling_size_MHz": 0.634, "highest_NQR_line_MHz": 0.176}}}, "structure": {"cell": {"a": 6.62, "b": 13.194, "c": 5.931, "beta": 122.95}, "sites": [["Na", "4e", 0, 0.0557, 0.25], ["Na", "4e", 0, 0.8196, 0.25], ["Y", "4e", 0, 0.3068, 0.25], ["Y", "4e", 0, 0.5673, 0.25], ["O", "8f", 0.2072, 0.4366, 0.2082], ["O", "8f", 0.2294, 0.3119, 0.7096]], "relaxed_in": "r²SCAN", "starting_structure": "a measured one from the Crystallography Open Database"}, "ground_state": {"method": "r²SCAN", "program": "dft", "energy_above_hull_meV_per_atom": 0, "magnetic_order": "none"}, "notes_on_the_results": {"notes": ["Where the asymmetry is near 1, Vzz's sign and axis say little."]}, "run_times": {"this_property": ["r²SCAN single point with electric field gradients (16 atoms, 180 k-points): 7 s on 16 vCPUs (AMD EPYC)."]}}